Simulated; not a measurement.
{"formula": "Ba2Au3In4Ge", "space_group": "P-4m2", "property": "electric field gradients and quadrupole couplings", "method": {"name": "r²SCAN", "program": "dft", "known_error": "These runs use's own PAW data, which differ from the ground state's."}, "notes": ["The gradients are for atoms at rest. Vzz is the tensor's principal value of largest size. A coupling is the size of eQVzz/h, for the isotope's tabulated quadrupole moment Q (Stone, IAEA, INDC(NDS)-0833, 2021). A site's number counts its element's sites in the structure's order.", "Spin–orbit coupling is left out, which can move the gradients at and beside Au and In. In our tests it moved some heavy elements' by next to nothing, and Bi's in Bi₂Se₃ by over half."], "caution": "Some of these results are doubtful; see the notes after them.", "values": {"sites": {"Ba": {"Vzz_1e21_V_per_m2": -3.27, "asymmetry": 0.84, "isotope": "137Ba", "quadrupole_coupling_size_MHz": 18.6, "highest_NQR_line_MHz": 10.4}, "Au1": {"Vzz_1e21_V_per_m2": -4.67, "asymmetry": 0.0, "Vzz_axis": "along c", "isotope": "197Au", "quadrupole_coupling_size_MHz": 61.7, "highest_NQR_line_MHz": 30.9}, "Au2": {"Vzz_1e21_V_per_m2": -3.33, "asymmetry": 0.08, "Vzz_axis": "along c (towards a neighbouring In)", "isotope": "197Au", "quadrupole_coupling_size_MHz": 44.0, "highest_NQR_line_MHz": 22.0}, "In1": {"Vzz_1e21_V_per_m2": -3.73, "asymmetry": 0.0, "isotope": "115In", "quadrupole_coupling_size_MHz": 69.7, "highest_NQR_line_MHz": 11.6}, "In2": {"Vzz_1e21_V_per_m2": -1.61, "asymmetry": 0.0, "isotope": "115In", "quadrupole_coupling_size_MHz": 30.0, "highest_NQR_line_MHz": 5.01}, "In3": {"Vzz_1e21_V_per_m2": -2.65, "asymmetry": 0.89, "isotope": "115In", "quadrupole_coupling_size_MHz": 49.4, "highest_NQR_line_MHz": 7.68}, "Ge": {"Vzz_1e21_V_per_m2": -10.6, "asymmetry": 0.0, "isotope": "73Ge", "quadrupole_coupling_size_MHz": 50.2, "highest_NQR_line_MHz": 8.36}}}, "structure": {"cell": {"a": 4.848, "c": 11.23}, "sites": [["Ba", "2g", 0, 0.5, 0.2435], ["Au", "1a", 0, 0, 0], ["Au", "2g", 0, 0.5, 0.6283], ["In", "1c", 0.5, 0.5, 0.5], ["In", "1d", 0, 0, 0.5], ["In", "2g", 0, 0.5, 0.8726], ["Ge", "1b", 0.5, 0.5, 0]], "relaxed_in": "r²SCAN", "starting_structure": "a calculated one from the Alexandria database"}, "ground_state": {"method": "r²SCAN", "program": "dft", "energy_above_hull_meV_per_atom": 29, "magnetic_order": "none"}, "notes_on_the_results": {"notes": ["At Au1, a coarser mesh of k-points changes the gradient by 8%.", "At Au2, a coarser mesh of k-points changes the gradient by 9%.", "By Löwdin's projections in the DFT code, Au1's d orbitals hold 9.67 electrons, and dxy + dx²−y² − (dxz + dyz)/2 − dz² is 0.00, with z along the axis of Vzz; Au2's d orbitals hold 9.63 electrons, and dxy + dx²−y² − (dxz + dyz)/2 − dz² is −0.01, with z along the axis of Vzz. These counts move charge from anions to cations, so they compare only between sites with like neighbours, and to about 0.03 electron. A positive imbalance makes Vzz more positive, but uneven p orbitals, which aren't counted, often outweigh it.", "The gradient at Au1 and Au2 is less sure than the known error says. Those of linear gold(I) were 11 to 38% too small, and those of square-planar gold(III) up to 1.9 mm/s off, most of all where the measured one is near zero.", "At Ba, In1, In2, In3 and Ge, a coarser mesh of k-points may change the gradient by up to a quarter, or by 0.04 × 10²¹ V/m² where it is small.", "Where the asymmetry is near 1, Vzz's sign and axis say little."]}, "run_times": {"this_property": ["r²SCAN single point with electric field gradients (10 atoms, 1,440 k-points): 66 s on 4 vCPUs (Intel Xeon).", "r²SCAN single point with electric field gradients on a coarser k-mesh as a check (10 atoms, 726 k-points): 29 s on 4 vCPUs (AMD EPYC).", "r²SCAN single point (10 atoms, 384 k-points): 43 s on 4 vCPUs (AMD EPYC).", "Together these used 9.2 vCPU-minutes."]}}